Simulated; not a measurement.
{"formula": "CeNi2Ge2", "space_group": "I4/mmm", "property": "orbital make-up of the electronic states", "method": {"name": "r²SCAN, with Löwdin's projections of the states", "program": "our DFT code", "known_error": "In our tests on 61 crystals, our DFT code and VASP agreed within 0.05 eV on a centre and 1 point on a share nine times in ten, but another choice of orbitals often changes a share by 10 to 60% of itself, and typically moves a centre by 0.1 eV, or by 0.3 for an early metal's d and 0.7 for a metal's p."}, "notes": ["Our DFT code projects the states on free atoms' orbitals, made orthogonal by Löwdin's method, and our own script averages over energy, so counts and shares are approximate.", "A shell's centre is the mean energy of the middle 80% of its filled states, over all its element's atoms, and its marks are the means around their 10% and 90% points. Its count includes its share of the bonds, so a formally empty shell has one too.", "Energies are from the Fermi level, and states are counted down to −12 eV, or −17 for Ce 5d, Ge 4s and Ge 4p. A shell may have gaps between its marks, so its centre is a mean and needn't be a level. Weight in a distant band can pull a mark far out, and the centre too.", "Densities of states are of both spins, and are converged to about 5%, except beside narrow peaks and in dips. Those at the Fermi level are averaged over about 0.1 eV, so beside a steep edge they take in its tail.", "The rest of the states lies in shells that aren't named, such as most elements' outer s, or in no orbital, as between the atoms. Most metals' empty p shells aren't projected on, so their neighbours' counts and shares take in part of that weight.", "The d shell of Ce is wide enough to take in part of the neighbours' states, so its weight in the filled states and at the Fermi level can be too high.", "These states are calculated without spin–orbit coupling, which would split Ce 4f.", "The remaining notes are on the crystal's structure and ground state.", "A real form can lie above another if it is made at high pressure or temperature. DFT can also misrank two forms, as r²SCAN puts rutile above anatase, and hcp Co above bcc.", "r²SCAN leaves the 4f electron of trivalent Ce at the Fermi level, which can make an insulator a metal. A partly filled 4f shell has several states in r²SCAN, and a calculation can end in one that is up to 0.1 eV per atom above the lowest.", "r²SCAN can give a metal moments that are too large, or that the real one lacks, and can choose the wrong order."], "caution": "The crystal's structure or ground state is in some doubt; see the notes after the results.", "structure": {"cell": {"a": 4.151, "c": 9.668}, "sites": [["Ce", "2a", 0, 0, 0], ["Ni", "4d", 0, 0.5, 0.25], ["Ge", "4e", 0, 0, 0.3668]], "relaxed_in": "r²SCAN", "starting_structure": "a calculated one from the Materials Project"}, "values": {"filled_shells": {"Ce 5d": {"electrons_per_atom": 2.4, "centre_eV": -2.7, "lower_mark_eV": -8.3, "upper_mark_eV": -0.3}, "Ce 4f": {"electrons_per_atom": 1.1, "centre_eV": -0.52, "lower_mark_eV": -2.3, "upper_mark_eV": -0.1}, "Ni 3d": {"electrons_per_atom": 8.9, "centre_eV": -1.96, "lower_mark_eV": -3.4, "upper_mark_eV": -0.7}, "Ge 4s": {"electrons_per_atom": 1.4, "centre_eV": -9.13, "lower_mark_eV": -10.5, "upper_mark_eV": -5.1}, "Ge 4p": {"electrons_per_atom": 3.0, "centre_eV": -3.27, "lower_mark_eV": -5.8, "upper_mark_eV": -0.8}}, "states_at_the_fermi_level_per_eV_per_atom": 0.98, "mean_states_per_eV_per_atom_in_ranges_from_the_fermi_level": {"−1.5 to 0 eV": 0.95, "−0.3 to 0 eV": 1.11, "0 to 0.3 eV": 0.74, "0 to 1.5 eV": 1.79}, "shares_at_the_fermi_level_percent": {"Ni 3d": 35, "Ce 4f": 31, "Ce 5d": 15, "Ge 4p": 14, "Ge 4s": 2, "the rest": 3}, "states_at_the_fermi_level_per_eV_per_atom_of_its_element": {"Ce 5d": 0.73, "Ce 4f": 1.52, "Ni 3d": 0.86, "Ge 4s": 0.037, "Ge 4p": 0.35}}, "ground_state": {"method": "r²SCAN", "program": "our DFT code", "energy_above_hull_meV_per_atom": 18, "magnetic_order": "antiferromagnetic"}, "notes_on_the_results": {"notes": ["Within 1.5 eV of the Fermi level the density of states, per eV and atom and averaged over about 0.1 eV, is highest (4.56) at +1.30 eV. It stays above half of that from +1.12 to +1.48 eV. Within 1.5 eV of the Fermi level it is lowest (0.43) at −0.90 eV.", "The remaining notes are on the crystal's structure and ground state.", "The crystal lies 18 meV per atom above another structure of this formula, one built by analogy with a form of CePt₂Ge₂, in space group P4/nmm."]}, "run_times": {"this_property": ["Our DFT code, r²SCAN single point with density of states (10 atoms, 324 k-points, 1,792-point k-mesh for the density of states, spin-polarised): 35 s on 16 vCPUs (AMD EPYC)."]}}